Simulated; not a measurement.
{"formula": "Ra2CrN3", "space_group": "P-1", "property": "refractive index and optical absorption", "method": {"name": "r²SCAN by independent particles, moved to HSE06's gap, without excitons, local fields, phonons or spin–orbit coupling", "program": "dft"}, "notes": ["The onsets share the error of HSE06's gap. In our tests on eight compounds of Cr, Fe, Co or Ni without moments, HSE06's gap was always wider than the measured one, by 0.5 to 2.3 eV, about as much as it lay above plain r²SCAN's.", "Coordinates of k are in the reciprocal axes of the conventional cell.", "The remaining notes are on the crystal's structure and ground state.", "Rough estimates, from structures that learned potentials relaxed, put some other structures of this formula higher, and DFT didn't calculate them.", "Nearly all the compounds of Ra from which the hull is built are copies of like elements' compounds, so a missing competing phase is likelier than usual."], "caution": "Some of these results are doubtful; see the notes after them.", "structure": {"cell": {"a": 6.113, "b": 6.421, "c": 7.198, "alpha": 72.99, "beta": 67.4, "gamma": 63.96}, "sites": [["Ra", "2i", 0.0823, 0.1842, 0.1665], ["Ra", "2i", 0.3389, 0.5585, 0.3074], ["Cr", "2i", 0.3691, 0.0554, 0.6723], ["N", "2i", 0.1507, 0.3316, 0.7264], ["N", "2i", 0.3186, 0.9268, 0.4961], ["N", "2i", 0.4013, 0.8554, 0.886]], "relaxed_in": "r²SCAN", "starting_structure": "a guess, made by putting other elements into another crystal's structure, with its cell estimated from like compounds, by learned potentials and a fit to DFT's volumes"}, "values": {"refractive_index_at_long_wavelengths": 2.56, "electronic_permittivity": 6.56, "refractive_index_at_589_nm": 2.81, "refractive_index_at_589_nm_by_polarisation": {"at 11° from a": 2.5, "at 40° from b": 2.88, "at 43° from c": 3.03}, "birefringence_at_long_wavelengths": 0.373, "birefringence_at_589_nm": 0.531, "abbe_number": null, "onset_of_direct_absorption_at_1_per_μm_eV": 1.84, "onset_above_band_gap_eV": 0.09, "onset_of_direct_absorption_at_10_per_μm_eV": 2.11, "direct_absorption_at_589_nm_per_μm": 10, "efficiency_of_an_ideal_solar_cell_0.5_μm_thick_by_direct_absorption_percent": 24.9}, "ground_state": {"method": "r²SCAN", "program": "dft", "energy_above_hull_meV_per_atom": 0, "magnetic_order": "none"}, "notes_on_the_results": {"notes": ["The shift to HSE06's gap, of 0.91 eV, is probably set by d or f levels. It would then be false for the other transitions, and this spectrum far from the real one.", "Every transition is moved up by 0.91 eV, which makes the least direct gap 1.80 eV, as in HSE06. The band gap in HSE06 is 1.75 eV, and without phonons nothing is absorbed between the two.", "The transition across r²SCAN's least direct gap, at a point near k = (0.11, −0.24, 0.2), is weak: its Kane energy 2|p|²/m is 0.03 eV, as a mean over polarisations. The first transition at that point whose mean Kane energy is 1 eV or more lies 2.71 eV higher.", "Some polarisation reaches 1 per μm at 1.81 eV, and at 1.97 eV all of them do, a spread of 0.15 eV. The first polarisation lies at 51° from b and the last at 55° from b, 82° apart.", "Up to 9 eV, the mean ε₂, smoothed by 0.1 eV, has peaks of 1.9 at 2.1 eV, 6.4 at 4.8 eV and 7.6 at 6.8 eV.", "Light of 589 nm lies above the direct gap, so the index there is the real part of a complex one, which we haven't tested and which can change fast with the wavelength. The mean index doesn't rise from 656 nm to 486, where it is 2.96 and 2.81, so it has no Abbe number.", "Sunlight (AM1.5G) offers 20.9 mA/cm² above the band gap of 1.75 eV, of which a film 500 nm thick on a mirror, with no reflection at its front, absorbs 18.6. With only the radiative loss of a perfect absorber with that gap, a film's efficiency would be 24.9%. That is as uncertain as the absorption near the edge.", "The shift exceeds the gap that it corrects, so the strength of the absorption near the edge is uncertain.", "The remaining notes are on the crystal's structure and ground state.", "At its size, the gap in r²SCAN is typically 20 to 40% too narrow, by our tests, and can be under half the real one."], "on_the_method": {"known_error": "In our test on pyrite, in which so large a shift was set by d levels, this method put the edge of absorption over 1 eV too high."}}, "run_times": {"this_property": ["HSE06 single point with band energies (12 atoms, 80 k-points, bands at 8 k-points): 29 s on 32 vCPUs (Intel Xeon).", "r²SCAN single point with independent-particle optics, 2 runs (12 atoms, 168 k-points): 16 s (1 k-point for the optics, 48 empty bands) and 6.7 min (76 empty bands, k·p interpolation between the k-points) on 16 vCPUs.", "Together these used 2.1 vCPU-hours."]}}